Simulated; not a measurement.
{"formula": "Pd8Cu2In", "space_group": "C2/m", "property": "Bader charges", "method": {"name": "r²SCAN, with Bader's analysis of the density", "program": "our DFT code", "known_error": "In our tests on over 100 crystals, our DFT code's and VASP's mean charges of an element differed by 0.01 e in the median, and by about 0.3 e at most, in perchlorates, where our DFT code's match a calculation with all the electrons."}, "notes": ["Sites are numbered by element in the order of the structure's list, and are given only where an element's atoms differ by 0.05 e or more.", "A Bader charge is not an oxidation state: in a salt it's usually smaller, and in an alloy it also counts how the atoms share the space.", "Our own script averages the atoms' charges, and gives any maximum of the density on a bond between two like atoms of a non-metal or metalloid to those atoms.", "Electrons between the atoms, as in an electride, count as an atom's unless the density has a maximum there."], "values": {"mean_charges_e": {"Pd": -0.18, "Cu": 0.27, "In": 0.88}, "charges_of_unlike_sites_e": {"Pd1": -0.17, "Pd2": -0.15, "Pd3": -0.22, "Pd4": -0.17}, "mean_basin_volumes_Å3": {"Pd": 15.6, "Cu": 11.4, "In": 14.1}}, "structure": {"cell": {"a": 13.853, "b": 3.933, "c": 6.227, "beta": 107.2}, "sites": [["Pd", "4i", 0.0976, 0, 0.4635], ["Pd", "4i", 0.1837, 0, 0.9156], ["Pd", "4i", 0.3567, 0, 0.8001], ["Pd", "4i", 0.4516, 0, 0.2733], ["Cu", "4i", 0.2726, 0, 0.3622], ["In", "2a", 0, 0, 0]], "relaxed_in": "r²SCAN", "starting_structure": "a calculated one from the Alexandria database"}, "ground_state": {"method": "r²SCAN", "program": "our DFT code", "energy_above_hull_meV_per_atom": 12, "magnetic_order": "none"}, "run_times": {"this_property": ["Our DFT code, r²SCAN single point with Bader charges (11 atoms, 600 k-points): 30 s on 16 vCPUs (AMD EPYC)."]}}